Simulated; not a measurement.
{"formula": "Pb3Al2F12", "space_group": "P2_1/c", "property": "electric field gradients and quadrupole couplings", "method": {"name": "r²SCAN", "program": "dft", "known_error": "In our tests on 74 crystals, 83 quadrupole couplings of various elements lay typically 10% from the measured ones, and within 25% four times in five, though small ones can be far off."}, "notes": ["The gradients are for atoms at rest. Vzz is the tensor's principal value of largest size. A coupling is the size of eQVzz/h, for the isotope's tabulated quadrupole moment Q (Stone, IAEA, INDC(NDS)-0833, 2021). A site's number counts its element's sites in the structure's order.", "Spin–orbit coupling is left out, which can move the gradients at and beside Pb. In our tests it moved some heavy elements' by next to nothing, and Bi's in Bi₂Se₃ by over half.", "We haven't compared a gradient at Pb1, Pb2 and Pb3 with measurement, so the known error doesn't cover it.", "The remaining notes are on the crystal's structure and ground state.", "Without spin–orbit coupling, the gap in r²SCAN of a halide of Tl or Pb is typically about 10% too narrow.", "With spin–orbit coupling a gap in r²SCAN is usually too narrow, so it needn't be nearer the real one than the gap without."], "caution": "Some of these results are doubtful; see the notes after them.", "structure": {"cell": {"a": 9.424, "b": 9.576, "c": 13.72, "beta": 132.63}, "sites": [["Pb", "4e", 0.1554, 0.1158, 0.171], ["Pb", "4e", 0.2118, 0.5023, 0.0016], ["Pb", "4e", 0.2689, 0.7153, 0.2866], ["Al", "4e", 0.2285, 0.1383, 0.9183], ["Al", "4e", 0.4457, 0.6496, 0.6276], ["F", "4e", 0.052, 0.6338, 0.0576], ["F", "4e", 0.0659, 0.0819, 0.9372], ["F", "4e", 0.063, 0.2299, 0.3011], ["F", "4e", 0.1356, 0.0147, 0.7921], ["F", "4e", 0.2402, 0.7152, 0.4666], ["F", "4e", 0.28, 0.5351, 0.8417], ["F", "4e", 0.2995, 0.5967, 0.6599], ["F", "4e", 0.3382, 0.2363, 0.5489], ["F", "4e", 0.3427, 0.0815, 0.7179], ["F", "4e", 0.4015, 0.2022, 0.906], ["F", "4e", 0.4134, 0.0175, 0.0489], ["F", "4e", 0.4841, 0.6775, 0.1941]], "relaxed_in": "r²SCAN", "starting_structure": "a measured one from the Crystallography Open Database"}, "values": {"sites": {"Pb1": {"Vzz_1e21_V_per_m2": -23.6, "asymmetry": 0.25}, "Pb2": {"Vzz_1e21_V_per_m2": 13.5, "asymmetry": 0.74}, "Pb3": {"Vzz_1e21_V_per_m2": -9.62, "asymmetry": 0.32}, "Al1": {"Vzz_1e21_V_per_m2": -1.41, "asymmetry": 0.33, "Vzz_axis": "towards a neighbouring F", "isotope": "27Al", "quadrupole_coupling_size_MHz": 4.99, "highest_NQR_line_MHz": 1.47}, "Al2": {"Vzz_1e21_V_per_m2": -1.13, "asymmetry": 0.15, "Vzz_axis": "towards a neighbouring F", "isotope": "27Al", "quadrupole_coupling_size_MHz": 4.02, "highest_NQR_line_MHz": 1.2}, "F1": {"Vzz_1e21_V_per_m2": -3.85, "asymmetry": 0.06}, "F2": {"Vzz_1e21_V_per_m2": 6.31, "asymmetry": 0.55}, "F3": {"Vzz_1e21_V_per_m2": -4.9, "asymmetry": 0.9}, "F4": {"Vzz_1e21_V_per_m2": 7.01, "asymmetry": 0.48}, "F5": {"Vzz_1e21_V_per_m2": 5.22, "asymmetry": 0.36}, "F6": {"Vzz_1e21_V_per_m2": 4.92, "asymmetry": 0.69}, "F7": {"Vzz_1e21_V_per_m2": 6.66, "asymmetry": 0.77}, "F8": {"Vzz_1e21_V_per_m2": 5.73, "asymmetry": 0.61}, "F9": {"Vzz_1e21_V_per_m2": 8.03, "asymmetry": 0.13}, "F10": {"Vzz_1e21_V_per_m2": 9.09, "asymmetry": 0.19}, "F11": {"Vzz_1e21_V_per_m2": 9.66, "asymmetry": 0.38}, "F12": {"Vzz_1e21_V_per_m2": 4.78, "asymmetry": 0.82}}}, "ground_state": {"method": "r²SCAN", "program": "dft", "energy_above_hull_meV_per_atom": 0, "magnetic_order": "none"}, "notes_on_the_results": {"notes": ["By Löwdin's projections, Al1's p orbital along the axis of Vzz holds 0.38 electrons, and the two across it 0.38 each on average; Al2's p orbital along the axis of Vzz holds 0.38 electrons, and the two across it 0.38 each on average. These counts move charge from anions to cations, so they compare only between sites with like neighbours, and to about 0.03 electron. In our tests an imbalance of under 0.2 electron followed the gradient poorly.", "Where the asymmetry is near 1, Vzz's sign and axis say little.", "The remaining notes are on the crystal's structure and ground state.", "The ground state's band edges weren't searched for again with spin–orbit coupling, so its gap with that may be too wide."]}, "run_times": {"this_property": ["r²SCAN single point with electric field gradients (68 atoms, 54 k-points): 28 s on 16 vCPUs (AMD EPYC).", "r²SCAN single point (68 atoms, 54 k-points): 50 s on 16 vCPUs (AMD EPYC).", "Together these used 21 vCPU-minutes."]}}